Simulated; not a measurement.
{"formula": "Zn2VO3(PO4)", "space_group": "Cm", "property": "surface energy and band edges", "of": {"face": "(3 1 -1)", "terminations": ["O (out of ZnO2P), with half a plane of O at 0.48 Å and ZnVO at 0.72 Å beneath it as cut", "half a plane of O, with ZnOP (out of ZnO2P) at 0.60 Å and ZnVO at 1.83 Å beneath it as cut"]}, "method": {"name": "r²SCAN on a slab", "program": "dft"}, "notes": ["The cut isn't flat, but goes round some atoms.", "The cut breaks 13.1 Zn–O (2.01 to 2.34 Å) and 4.9 V–O (1.79 to 2.34 Å) bonds per nm², for the two new faces together.", "The slab's two sides differ, so its energy and stress are their means, and any pair of numbers is in the order of the terminations.", "The slab is bare and stoichiometric. A learned potential (PET-OMat) chose its cut.", "The remaining notes are on the crystal's structure and ground state.", "In our tests on thirteen oxides of pentavalent V, the gap in r²SCAN was from 13% narrower than the measured one to 30% wider, and more often wider."], "caution": "Some of these results are doubtful; see the notes after them.", "structure": {"cell": {"a": 6.43, "b": 8.359, "c": 4.78, "beta": 104.33}, "sites": [["Zn", "4b", 0, 0.1913, 0], ["V", "2a", 0.2612, 0, 0.596], ["P", "2a", 0.7231, 0, 0.4063], ["O", "2a", 0.1135, 0, 0.2444], ["O", "2a", 0.5249, 0, 0.5378], ["O", "2a", 0.9164, 0, 0.6752], ["O", "4b", 0.221, 0.3487, 0.2261], ["O", "4b", 0.2645, 0.1706, 0.7902]], "relaxed_in": "r²SCAN", "starting_structure": "a calculated one from the Open Quantum Materials Database", "slab": {"atoms": 99, "thickness_A": 18.3, "surface_cell": {"a": 6.56, "b": 9.63, "gamma": 104.6}}}, "values": {"mean_surface_energy_J_per_m2": null, "ionisation_energy_eV": null, "electron_affinity_eV": null}, "ground_state": {"method": "r²SCAN", "program": "dft", "energy_above_hull_meV_per_atom": 6, "magnetic_order": "none"}, "notes_on_the_results": {"notes": ["As cut, the slab has an electric field inside, from a polar cut or from charge that passes between its sides, and it wasn't relaxed. Another termination of this face needn't have one. Such a field tilts a slab's levels, and makes its energy depend on its thickness. So its figures are unreliable, and none is given as a value."], "on_the_method": {"known_error": "None applies, since it gives no value."}}, "run_times": {"this_property": ["The learned potential PET-OMat, first guess at the structure, which DFT may not use (11 atoms): 9 s on 4 vCPUs (Intel Xeon).", "The learned potential PET-OMat, screening and relaxations of candidate slabs, 5 runs (at most 128 atoms): from 82 s (1 face) to 7.3 min (14 faces) on 16 vCPUs (Intel Xeon), summing to 15 min.", "r²SCAN single point, 12 runs: from 14 s (33 atoms, 20 k-points, cell with vacuum) to 6.0 min (99 atoms, 54 k-points, cell with vacuum) on 16 vCPUs (AMD EPYC), summing to 17 min.", "r²SCAN single point, 6 runs: from 11 s (11 atoms, 96 k-points) to 21 s (33 atoms, 6 k-points, cell with vacuum) on 4 vCPUs (AMD EPYC), summing to 95 s.", "r²SCAN relaxation in a fixed cell, 2 runs (12 k-points, cell with vacuum, 6 steps): 17 s (33 atoms) and 27 s (55 atoms) on 16 vCPUs (AMD EPYC).", "r²SCAN single point with band energies (55 atoms, 20 k-points, bands at 29 k-points, cell with vacuum): 46 s on 16 vCPUs (AMD EPYC).", "r²SCAN single point with band energies, 2 runs (11 atoms, bands at 1 k-point): 8 s (80 k-points) and 9 s (75 k-points) on 4 vCPUs (AMD EPYC).", "HSE06 single point with band energies (11 atoms, 80 k-points, bands at 3 k-points): 20 s on 16 vCPUs (AMD EPYC).", "HSE06 single point (33 atoms, 6 k-points, cell with vacuum): 26 s on 16 vCPUs (AMD EPYC).", "Together these used 9.3 vCPU-hours.", "These runs were for 5 cuts of its faces together."]}}